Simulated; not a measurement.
{"formula": "C14H11CsO4", "space_group": "C2/c", "property": "spin–orbit splittings at the band edges", "method": {"name": "r²SCAN with spin–orbit coupling", "program": "dft", "known_error": "In our tests on 11 semiconductors with no atom heavier than tellurium, r²SCAN's split-off energies were typically 5% under the measured ones (in Carrier and Wei, arXiv:cond-mat/0403409), while its gaps are usually too narrow, and its spin splittings have had only one test against measurement (Sakano et al., arXiv:1205.3005)."}, "notes": ["The bands, and so the gap, were made self-consistent with spin–orbit coupling, with no atom moved.", "The crystal has an inversion, which with time reversal keeps every level twofold, so no band's spins are split.", "Coordinates of k are in the reciprocal axes of the conventional cell.", "The remaining notes are on the crystal's structure and ground state.", "The gap in r²SCAN+rVV10 is typically 20 to 30% too narrow, by our tests."], "structure": {"cell": {"a": 28.541, "b": 6.985, "c": 6.719, "beta": 100.69}, "sites": [["Cs", "4e", 0, 0.2264, 0.25], ["H", "4e", 0, 0.666, 0.25], ["H", "8f", 0.1033, 0.4402, 0.5253], ["H", "8f", 0.1448, 0.0414, 1.0088], ["H", "8f", 0.1862, 0.4524, 0.4658], ["H", "8f", 0.2285, 0.0563, 0.9551], ["H", "8f", 0.2494, 0.2608, 0.6848], ["C", "8f", 0.0694, 0.2288, 0.8098], ["C", "8f", 0.1191, 0.2394, 0.7706], ["C", "8f", 0.1308, 0.3554, 0.6179], ["C", "8f", 0.1545, 0.1306, 0.891], ["C", "8f", 0.1775, 0.3623, 0.5853], ["C", "8f", 0.2011, 0.1388, 0.8594], ["C", "8f", 0.2127, 0.2544, 0.7069], ["O", "8f", 0.0392, 0.3474, 0.7065], ["O", "8f", 0.0589, 0.114, 0.9346]], "relaxed_in": "r²SCAN+rVV10", "starting_structure": "a measured one from the Crystallography Open Database"}, "values": {"r²SCAN_gap_without_the_coupling_eV": 4.03, "r²SCAN_gap_with_the_coupling_eV": 4.03, "valence_top_at": "Γ", "conduction_bottom_at": "zone-boundary point k = (1, 0, 0)", "valence_spin_splitting_meV": 0, "valence_spin_splitting_coefficient_α_eV_Å": 0, "conduction_spin_splitting_meV": 0, "conduction_spin_splitting_coefficient_α_eV_Å": 0}, "ground_state": {"method": "r²SCAN+rVV10", "program": "dft", "energy_above_hull_meV_per_atom": 146, "magnetic_order": "none"}, "notes_on_the_results": {"notes": ["Without the coupling, neither edge is a threefold level that lies clear of the other bands, so no split-off energy is given."]}, "run_times": {"this_property": ["r²SCAN single point, 2 runs (60 atoms): 11 s (20 k-points) and 22 s (64 k-points) on 16 vCPUs (AMD EPYC).", "r²SCAN single point with band energies, 3 runs (60 atoms, 20 k-points): from 10 s (bands at 11 k-points) to 22 s (bands at 45 k-points) on 16 vCPUs (AMD EPYC), summing to 46 s.", "r²SCAN+SOC single point with band energies (60 atoms, 20 k-points, with a search for the band edges over many further k-points): 31 s on 16 vCPUs (AMD EPYC).", "Together these used 29 vCPU-minutes."]}}